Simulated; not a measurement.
{"material": "amorphous Zr₁O₁.₇₁N₀.₁₉ on SiGe₃", "family": "amorphous insulators on silicon, germanium and other cubic channels", "design": {"channel": "SiGe3", "host": "Zr", "guest": null, "share": 0.1, "nitrogen": 0.1}, "what": "one periodic stack of amorphous Zr₁O₁.₇₁N₀.₁₉ and SiGe₃(001), with two interfaces", "formula": "Zr42Ge64N10O85Si24", "method": "A stack is periodic, with two abrupt interfaces on SiGe₃(001), and has no native oxide, interlayer, hydrogen or fixed charge. The insulator has just enough extra anions to take the electrons of the faces' cut bonds. The channel is an unstrained, ordered cell of eight atoms, and not a random alloy. The insulator was melted and quenched between the faces by the learned potential PET-MAD, with every mass set to 25 u, under restraints that keep the channel whole, its back bonds free of anions, the anions apart and the film unpolarised. Then r²SCAN relaxed it for up to about eight steps at one k-point, with the channel's inner planes held, and lined up the two sides by the potentials at their atoms. The insulator's edges are medians over 6 cells of the glass alone, which PET-MAD quenched and r²SCAN relaxed. They are from PBE0 with 1/ε∞ of exact exchange, in one snapshot of PET-MAD's zero-point and 300 K vibrations. The channel's edges are HSE06's at r²SCAN's lattice, with the valence edge raised as spin–orbit coupling raises r²SCAN's. The code is our DFT code, but for the channel's lattice and spin–orbit shift and the glass's ε∞, which are VASP's.", "check_against_measurements": {"summary": "This method failed its check, against internal photoemission from one group on 12 channels and photoemission from seven groups on silicon. Between channels, a change in the insulator's conduction edge over the channel's valence edge was 0.68 eV off (root mean square), where 0.5 was allowed and predicting no change gives 0.70. A change of insulator was 0.69 eV off for electrons, against 0.64, and 0.87 for holes, against 0.92. Without silica, both were about twice as far off as predicting no change. Against internal photoemission, the conduction edges of insulators other than silica lay 0.5 eV too low on silicon, on average, and 0.5 eV too high on germanium. Barriers for holes were 0.7 eV too high on average, and Al₂O₃'s and HfO₂'s on silicon 0.9 to 2.3 eV too high. Nine of the alloy channels weren't compared, SiGe among them. The channel's gap, which the barrier for electrons subtracts, is unchecked, as are the density, the permittivity and the bonds.", "properties": {}}, "caveats": ["The potential feels no long-range field, and it sets where the ions near the interface end up, and so the interface's dipole. Melting eight pairs again in r²SCAN moved their mean barriers by up to 0.7 eV, and the standard errors leave that out.", "A stack has a gap if r²SCAN gives it over 0.3 eV at its one k-point. The others are averaged in, and the mean is unsound if they are the majority.", "By our own rule, a cell is partly crystallised if its cations' strongest Bragg peak is over half a perfect crystal's. Glassy ones have 0.15 to 0.4 of it, and some lie between.", "The hybrid's gaps of these glasses can miss those of real films by about 2 eV either way. Silica's is 9.9 eV against a measured 8.9 (Afanas'ev and Stesmans, 2000)."], "this_stack": {"electron_barrier_ev": 1.196, "hole_barrier_ev": 2.725, "r2scan_gap_at_one_k_point_ev": 1.112}, "mean_of_all_stacks": {"electron_barrier_ev": 1.486, "hole_barrier_ev": 2.434, "percent_with_a_gap": 100.0}, "partly_crystallised": false, "strongest_bragg_peak_of_the_cations": 0.481, "mean_atom_of_the_channel_faces": {"bonds_to_insulator_anions": 2.062, "bonds_to_insulator_cations": 0.0, "bonds_along_the_face": 0.0, "share_with_under_four_bonds": 0.0}, "largest_force_left_ev_angstrom": 0.094, "quench_ps": 13.8, "structure_from_learned_potential": {"lattice_angstrom": [[11.229, 0.0, 0.0], [0.0, 11.229, 0.0], [0.0, 0.0, 30.279]], "sites_fractional": [["Ge", 0.0121, 0.0056, 0.4576], ["Ge", 0.2303, 0.2429, 0.4708], ["Ge", 0.0164, 0.5203, 0.4603], ["Ge", 0.2347, 0.7406, 0.4634], ["Ge", 0.5286, 0.023, 0.4638], ["Ge", 0.7287, 0.2344, 0.4592], ["Ge", 0.5085, 0.4993, 0.4581], ["Ge", 0.7143, 0.7182, 0.4653], ["Ge", 0.3713, 0.1271, 0.4215], ["Ge", 0.3697, 0.6224, 0.4168], ["Ge", 0.8709, 0.1223, 0.4148], ["Ge", 0.8658, 0.6237, 0.4168], ["Si", 0.1309, 0.3779, 0.4179], ["Si", 0.1292, 0.8738, 0.4136], ["Si", 0.6278, 0.3739, 0.4121], ["Si", 0.6239, 0.8723, 0.418], ["Si", 0.2532, 0.001, 0.372], ["Si", 0.2492, 0.4975, 0.3711], ["Si", 0.7472, 0.994, 0.3714], ["Si", 0.7503, 0.4978, 0.3697], ["Ge", 0.0016, 0.2533, 0.3722], ["Ge", 0.9973, 0.7502, 0.3713], ["Ge", 0.4957, 0.2487, 0.3714], ["Ge", 0.4977, 0.7516, 0.372], ["Ge", 0.1264, 0.1236, 0.3245], ["Ge", 0.3736, 0.3764, 0.3245], ["Ge", 0.1264, 0.6236, 0.3245], ["Ge", 0.3736, 0.8764, 0.3245], ["Ge", 0.6264, 0.1236, 0.3245], ["Ge", 0.8736, 0.3764, 0.3245], ["Ge", 0.6264, 0.6236, 0.3245], ["Ge", 0.8736, 0.8764, 0.3245], ["Ge", 0.0014, 0.9986, 0.2771], ["Ge", 0.2486, 0.2514, 0.2771], ["Ge", 0.0014, 0.4986, 0.2771], ["Ge", 0.2486, 0.7514, 0.2771], ["Ge", 0.5014, 0.9986, 0.2771], ["Ge", 0.7486, 0.2514, 0.2771], ["Ge", 0.5014, 0.4986, 0.2771], ["Ge", 0.7486, 0.7514, 0.2771], ["Ge", 0.3736, 0.1236, 0.2308], ["Ge", 0.3736, 0.6236, 0.2308], ["Ge", 0.8736, 0.1236, 0.2308], ["Ge", 0.8736, 0.6236, 0.2308], ["Si", 0.1264, 0.3764, 0.2307], ["Si", 0.1264, 0.8764, 0.2307], ["Si", 0.6264, 0.3764, 0.2307], ["Si", 0.6264, 0.8764, 0.2307], ["Si", 0.2486, 0.9986, 0.1854], ["Si", 0.2486, 0.4986, 0.1854], ["Si", 0.7486, 0.9986, 0.1854], ["Si", 0.7486, 0.4986, 0.1854], ["Ge", 0.0014, 0.2514, 0.1854], ["Ge", 0.0014, 0.7514, 0.1854], ["Ge", 0.5014, 0.2514, 0.1854], ["Ge", 0.5014, 0.7514, 0.1854], ["Ge", 0.1264, 0.1236, 0.1391], ["Ge", 0.3736, 0.3764, 0.1391], ["Ge", 0.1264, 0.6236, 0.1391], ["Ge", 0.3736, 0.8764, 0.1391], ["Ge", 0.6264, 0.1236, 0.1391], ["Ge", 0.8736, 0.3764, 0.1391], ["Ge", 0.6264, 0.6236, 0.1391], ["Ge", 0.8736, 0.8764, 0.1391], ["Ge", 0.0026, 0.9991, 0.0926], ["Ge", 0.2513, 0.25, 0.0889], ["Ge", 0.0027, 0.4974, 0.0862], ["Ge", 0.2469, 0.7531, 0.0919], ["Ge", 0.5013, 0.9952, 0.0866], ["Ge", 0.7468, 0.2531, 0.0919], ["Ge", 0.5029, 0.4981, 0.0922], ["Ge", 0.7504, 0.7496, 0.089], ["Ge", 0.3728, 0.1238, 0.0381], ["Ge", 0.3723, 0.622, 0.0484], ["Ge", 0.8644, 0.1174, 0.0479], ["Ge", 0.8728, 0.626, 0.038], ["Si", 0.1329, 0.3717, 0.0384], ["Si", 0.1435, 0.8964, 0.0471], ["Si", 0.6348, 0.3837, 0.0457], ["Si", 0.6245, 0.8636, 0.039], ["Si", 0.2302, 0.0363, 0.985], ["Si", 0.2749, 0.4939, 0.997], ["Si", 0.7588, 0.9866, 0.9989], ["Si", 0.7308, 0.5108, 0.9935], ["Ge", 0.0135, 0.2087, 0.9988], ["Ge", 0.9969, 0.7919, 0.0021], ["Ge", 0.4905, 0.2856, 0.9983], ["Ge", 0.5176, 0.7027, 0.9947], ["O", 0.9869, 0.2289, 0.9393], ["O", 0.025, 0.4343, 0.5955], ["O", 0.8135, 0.4376, 0.9568], ["O", 0.3162, 0.8563, 0.8709], ["Zr", 0.1306, 0.3421, 0.6366], ["Zr", 0.4704, 0.4375, 0.917], ["Zr", 0.2073, 0.5052, 0.868], ["Zr", 0.8964, 0.425, 0.7052], ["O", 0.4369, 0.1502, 0.7816], ["O", 0.602, 0.6045, 0.4891], ["O", 0.1138, 0.1684, 0.6195], ["Zr", 0.3939, 0.2931, 0.82], ["O", 0.8934, 0.5452, 0.6563], ["O", 0.9334, 0.3244, 0.7652], ["O", 0.5852, 0.6576, 0.7277], ["O", 0.3665, 0.6806, 0.6779], ["Zr", 0.3026, 0.0778, 0.7395], ["Zr", 0.9077, 0.3785, 0.906], ["O", 0.0845, 0.7597, 0.6629], ["O", 0.8168, 0.0219, 0.8904], ["O", 0.0299, 0.5471, 0.7317], ["O", 0.2673, 0.7847, 0.6029], ["O", 0.5044, 0.0653, 0.891], ["N", 0.7582, 0.7516, 0.52], ["O", 0.6798, 0.0852, 0.8269], ["Zr", 0.6975, 0.2115, 0.6709], ["O", 0.265, 0.1405, 0.9434], ["N", 0.3866, 0.4043, 0.9788], ["O", 0.2742, 0.1572, 0.8525], ["O", 0.7151, 0.3713, 0.6982], ["Zr", 0.9802, 0.6713, 0.8357], ["O", 0.088, 0.3522, 0.6985], ["O", 0.7732, 0.0305, 0.6597], ["N", 0.6095, 0.5811, 0.9755], ["O", 0.1569, 0.6865, 0.8701], ["O", 0.7495, 0.748, 0.6101], ["O", 0.6264, 0.819, 0.8605], ["N", 0.2316, 0.2593, 0.5309], ["O", 0.1022, 0.0337, 0.8821], ["O", 0.2591, 0.0146, 0.5821], ["O", 0.4725, 0.2216, 0.5737], ["O", 0.0139, 0.9647, 0.597], ["Zr", 0.5907, 0.0455, 0.7692], ["O", 0.5303, 0.1651, 0.6655], ["N", 0.4105, 0.7314, 0.7963], ["O", 0.6941, 0.0691, 0.9619], ["O", 0.9294, 0.8292, 0.8725], ["Zr", 0.0798, 0.574, 0.5558], ["O", 0.6112, 0.5743, 0.8054], ["O", 0.452, 0.3828, 0.7614], ["O", 0.0878, 0.417, 0.9074], ["O", 0.745, 0.9778, 0.574], ["O", 0.5675, 0.8594, 0.6844], ["Zr", 0.6358, 0.8875, 0.6289], ["O", 0.2133, 0.9773, 0.79], ["O", 0.2509, 0.7838, 0.7367], ["O", 0.8932, 0.2626, 0.6606], ["Zr", 0.3787, 0.1433, 0.6333], ["O", 0.1203, 0.1194, 0.4772], ["O", 0.2519, 0.5021, 0.7414], ["N", 0.9855, 0.957, 0.5125], ["O", 0.0747, 0.7471, 0.7906], ["O", 0.7758, 0.2815, 0.872], ["Zr", 0.6899, 0.4528, 0.8452], ["O", 0.5318, 0.3403, 0.8583], ["O", 0.0686, 0.8048, 0.9476], ["O", 0.3234, 0.2193, 0.6971], ["Zr", 0.6474, 0.6326, 0.5629], ["Zr", 0.9073, 0.7107, 0.6469], ["Zr", 0.1586, 0.2418, 0.9008], ["O", 0.7832, 0.3128, 0.5046], ["Zr", 0.8766, 0.8607, 0.5519], ["O", 0.7003, 0.898, 0.7721], ["O", 0.5118, 0.7664, 0.5896], ["O", 0.2513, 0.3988, 0.8151], ["Zr", 0.8631, 0.9822, 0.7191], ["O", 0.7499, 0.4978, 0.5729], ["N", 0.6332, 0.1303, 0.4882], ["Zr", 0.1527, 0.9192, 0.6384], ["Zr", 0.0913, 0.1009, 0.8141], ["O", 0.7887, 0.5437, 0.7425], ["O", 0.277, 0.9279, 0.9521], ["O", 0.9294, 0.0539, 0.7857], ["O", 0.3108, 0.3568, 0.8924], ["O", 0.4866, 0.5323, 0.5798], ["O", 0.4405, 0.9563, 0.7443], ["O", 0.1233, 0.6366, 0.4864], ["N", 0.8419, 0.8058, 0.7012], ["Zr", 0.2426, 0.8009, 0.8071], ["Zr", 0.3592, 0.6256, 0.615], ["O", 0.5974, 0.5455, 0.8892], ["O", 0.9814, 0.7146, 0.5797], ["Zr", 0.6055, 0.4733, 0.7395], ["Zr", 0.3711, 0.3701, 0.556], ["Zr", 0.6166, 0.1133, 0.5587], ["O", 0.4278, 0.7407, 0.9472], ["O", 0.9526, 0.1943, 0.5621], ["Zr", 0.6601, 0.1431, 0.9026], ["O", 0.8267, 0.7349, 0.8083], ["Zr", 0.7475, 0.7167, 0.748], ["Zr", 0.3827, 0.8857, 0.5618], ["O", 0.2822, 0.0067, 0.6728], ["O", 0.73, 0.2081, 0.6003], ["Zr", 0.1748, 0.6399, 0.7072], ["N", 0.7281, 0.1324, 0.7379], ["O", 0.0051, 0.0126, 0.6812], ["N", 0.9746, 0.4742, 0.5146], ["O", 0.3134, 0.3203, 0.6232], ["Zr", 0.9179, 0.115, 0.6238], ["O", 0.2532, 0.5298, 0.567], ["O", 0.6917, 0.3492, 0.7884], ["O", 0.4898, 0.9756, 0.5182], ["O", 0.2311, 0.5172, 0.655], ["Zr", 0.8688, 0.3708, 0.556], ["Zr", 0.4414, 0.7749, 0.7276], ["Zr", 0.5106, 0.6818, 0.8484], ["O", 0.8732, 0.9057, 0.9775], ["Zr", 0.3531, 0.4007, 0.7003], ["Zr", 0.3367, 0.0238, 0.8937], ["O", 0.5048, 0.0027, 0.6024], ["Zr", 0.1101, 0.4008, 0.7695], ["O", 0.0835, 0.0619, 0.9817], ["O", 0.5637, 0.2793, 0.9419], ["O", 0.0668, 0.5135, 0.8217], ["Zr", 0.1082, 0.1051, 0.5492], ["Zr", 0.8094, 0.2151, 0.7939], ["O", 0.8576, 0.5125, 0.8638], ["O", 0.4319, 0.4081, 0.4955], ["Zr", 0.9719, 0.9527, 0.9169], ["O", 0.0356, 0.2465, 0.8486], ["O", 0.5018, 0.4636, 0.6822], ["O", 0.3053, 0.8056, 0.5091], ["O", 0.3719, 0.5837, 0.8807], ["O", 0.1765, 0.204, 0.7689], ["Zr", 0.2577, 0.7481, 0.9278], ["O", 0.2253, 0.5829, 0.9571], ["Zr", 0.7676, 0.8962, 0.84]]}, "structure_after_r2scan": {"lattice_angstrom": [[11.229, 0.0, 0.0], [0.0, 11.229, 0.0], [0.0, 0.0, 30.279]], "sites_fractional": [["Ge", 0.0119, 0.0068, 0.4591], ["Ge", 0.2281, 0.2431, 0.4713], ["Ge", 0.0147, 0.5209, 0.4609], ["Ge", 0.2337, 0.7412, 0.4641], ["Ge", 0.5269, 0.0242, 0.465], ["Ge", 0.7267, 0.2347, 0.4607], ["Ge", 0.509, 0.5015, 0.4597], ["Ge", 0.7152, 0.7211, 0.4668], ["Ge", 0.3705, 0.1281, 0.4226], ["Ge", 0.3696, 0.6229, 0.418], ["Ge", 0.8703, 0.123, 0.4166], ["Ge", 0.8641, 0.6241, 0.4178], ["Si", 0.1301, 0.3796, 0.4187], ["Si", 0.1279, 0.8757, 0.4151], ["Si", 0.6272, 0.3749, 0.4139], ["Si", 0.6226, 0.8735, 0.4195], ["Si", 0.2529, 0.0012, 0.3721], ["Si", 0.2497, 0.4979, 0.3711], ["Si", 0.7478, 0.9947, 0.3717], ["Si", 0.7497, 0.4972, 0.3699], ["Ge", 0.0014, 0.253, 0.3724], ["Ge", 0.9977, 0.7508, 0.3715], ["Ge", 0.496, 0.2494, 0.3717], ["Ge", 0.4982, 0.7518, 0.3721], ["Ge", 0.1264, 0.1236, 0.3245], ["Ge", 0.3736, 0.3764, 0.3245], ["Ge", 0.1264, 0.6236, 0.3245], ["Ge", 0.3736, 0.8764, 0.3245], ["Ge", 0.6264, 0.1236, 0.3245], ["Ge", 0.8736, 0.3764, 0.3245], ["Ge", 0.6264, 0.6236, 0.3245], ["Ge", 0.8736, 0.8764, 0.3245], ["Ge", 0.0014, 0.9986, 0.2771], ["Ge", 0.2486, 0.2514, 0.2771], ["Ge", 0.0014, 0.4986, 0.2771], ["Ge", 0.2486, 0.7514, 0.2771], ["Ge", 0.5014, 0.9986, 0.2771], ["Ge", 0.7486, 0.2514, 0.2771], ["Ge", 0.5014, 0.4986, 0.2771], ["Ge", 0.7486, 0.7514, 0.2771], ["Ge", 0.3736, 0.1236, 0.2308], ["Ge", 0.3736, 0.6236, 0.2308], ["Ge", 0.8736, 0.1236, 0.2308], ["Ge", 0.8736, 0.6236, 0.2308], ["Si", 0.1264, 0.3764, 0.2307], ["Si", 0.1264, 0.8764, 0.2307], ["Si", 0.6264, 0.3764, 0.2307], ["Si", 0.6264, 0.8764, 0.2307], ["Si", 0.2486, 0.9986, 0.1854], ["Si", 0.2486, 0.4986, 0.1854], ["Si", 0.7486, 0.9986, 0.1854], ["Si", 0.7486, 0.4986, 0.1854], ["Ge", 0.0014, 0.2514, 0.1854], ["Ge", 0.0014, 0.7514, 0.1854], ["Ge", 0.5014, 0.2514, 0.1854], ["Ge", 0.5014, 0.7514, 0.1854], ["Ge", 0.1264, 0.1236, 0.1391], ["Ge", 0.3736, 0.3764, 0.1391], ["Ge", 0.1264, 0.6236, 0.1391], ["Ge", 0.3736, 0.8764, 0.1391], ["Ge", 0.6264, 0.1236, 0.1391], ["Ge", 0.8736, 0.3764, 0.1391], ["Ge", 0.6264, 0.6236, 0.1391], ["Ge", 0.8736, 0.8764, 0.1391], ["Ge", 0.003, 0.9991, 0.0931], ["Ge", 0.2518, 0.2501, 0.0892], ["Ge", 0.0014, 0.4982, 0.087], ["Ge", 0.2473, 0.7531, 0.0927], ["Ge", 0.5011, 0.9952, 0.0871], ["Ge", 0.7475, 0.2523, 0.0929], ["Ge", 0.5038, 0.4977, 0.0929], ["Ge", 0.7511, 0.7495, 0.0896], ["Ge", 0.3751, 0.1252, 0.0385], ["Ge", 0.3726, 0.6225, 0.0494], ["Ge", 0.8645, 0.1179, 0.0486], ["Ge", 0.8721, 0.626, 0.038], ["Si", 0.1328, 0.3739, 0.0394], ["Si", 0.144, 0.8958, 0.0475], ["Si", 0.6373, 0.3832, 0.0468], ["Si", 0.6241, 0.8632, 0.04], ["Si", 0.2295, 0.0356, 0.9888], ["Si", 0.2759, 0.4944, 0.9986], ["Si", 0.7591, 0.9871, 0.0008], ["Si", 0.7299, 0.5097, 0.9945], ["Ge", 0.0141, 0.2111, 0.0016], ["Ge", 0.9959, 0.7943, 0.0039], ["Ge", 0.4917, 0.2884, 0.0003], ["Ge", 0.5191, 0.701, 0.9965], ["O", 0.9905, 0.235, 0.9427], ["O", 0.0238, 0.4379, 0.5962], ["O", 0.8135, 0.4378, 0.9579], ["O", 0.3159, 0.8584, 0.8734], ["Zr", 0.1279, 0.3466, 0.6379], ["Zr", 0.4729, 0.4419, 0.9195], ["Zr", 0.2082, 0.5087, 0.8699], ["Zr", 0.8943, 0.4269, 0.7078], ["O", 0.4357, 0.1496, 0.7848], ["O", 0.602, 0.6082, 0.4907], ["O", 0.1099, 0.1722, 0.6209], ["Zr", 0.3947, 0.295, 0.8219], ["O", 0.8982, 0.5467, 0.6587], ["O", 0.9326, 0.3259, 0.7679], ["O", 0.5811, 0.6564, 0.73], ["O", 0.3636, 0.6799, 0.6802], ["Zr", 0.3007, 0.079, 0.7419], ["Zr", 0.9089, 0.3789, 0.9069], ["O", 0.0838, 0.7603, 0.665], ["O", 0.8157, 0.0218, 0.8926], ["O", 0.029, 0.5478, 0.7356], ["O", 0.2663, 0.7857, 0.6052], ["O", 0.5022, 0.068, 0.8945], ["N", 0.7589, 0.7528, 0.5221], ["O", 0.6779, 0.0861, 0.8285], ["Zr", 0.6969, 0.2125, 0.6723], ["O", 0.2628, 0.1425, 0.9464], ["N", 0.3881, 0.4059, 0.981], ["O", 0.273, 0.1617, 0.856], ["O", 0.7142, 0.3717, 0.7003], ["Zr", 0.9784, 0.6725, 0.837], ["O", 0.0876, 0.3545, 0.7001], ["O", 0.7744, 0.0332, 0.6621], ["N", 0.606, 0.577, 0.9763], ["O", 0.1567, 0.6888, 0.8719], ["O", 0.7459, 0.746, 0.6126], ["O", 0.6285, 0.8214, 0.8627], ["N", 0.2325, 0.2587, 0.532], ["O", 0.1015, 0.0328, 0.8844], ["O", 0.254, 0.0142, 0.5838], ["O", 0.4711, 0.2224, 0.5768], ["O", 0.0091, 0.9651, 0.6], ["Zr", 0.5896, 0.0466, 0.7701], ["O", 0.5301, 0.1631, 0.6684], ["N", 0.4124, 0.7368, 0.7985], ["O", 0.695, 0.0701, 0.9639], ["O", 0.9268, 0.8283, 0.874], ["Zr", 0.0798, 0.5768, 0.5562], ["O", 0.6112, 0.5768, 0.8073], ["O", 0.4503, 0.3835, 0.7638], ["O", 0.0877, 0.4223, 0.9093], ["O", 0.7411, 0.9768, 0.5763], ["O", 0.572, 0.8582, 0.687], ["Zr", 0.6319, 0.8865, 0.6299], ["O", 0.2132, 0.9799, 0.7935], ["O", 0.2501, 0.7824, 0.7398], ["O", 0.8925, 0.2645, 0.663], ["Zr", 0.379, 0.1443, 0.636], ["O", 0.1176, 0.1223, 0.4788], ["O", 0.2512, 0.5033, 0.7439], ["N", 0.9875, 0.9607, 0.515], ["O", 0.073, 0.7528, 0.7933], ["O", 0.7752, 0.2823, 0.8736], ["Zr", 0.6902, 0.455, 0.8467], ["O", 0.531, 0.3442, 0.8607], ["O", 0.0674, 0.8043, 0.9494], ["O", 0.326, 0.2195, 0.7003], ["Zr", 0.6459, 0.633, 0.5641], ["Zr", 0.9063, 0.7116, 0.6481], ["Zr", 0.1617, 0.248, 0.9039], ["O", 0.7788, 0.3132, 0.507], ["Zr", 0.8767, 0.8634, 0.5531], ["O", 0.6997, 0.8995, 0.7735], ["O", 0.5101, 0.769, 0.5912], ["O", 0.2505, 0.3981, 0.8178], ["Zr", 0.8635, 0.9834, 0.7206], ["O", 0.75, 0.5001, 0.5747], ["N", 0.6307, 0.1311, 0.4903], ["Zr", 0.151, 0.9198, 0.6399], ["Zr", 0.0901, 0.1033, 0.8174], ["O", 0.7859, 0.5458, 0.7444], ["O", 0.2758, 0.9294, 0.9545], ["O", 0.9279, 0.0551, 0.7894], ["O", 0.3108, 0.3626, 0.8957], ["O", 0.4856, 0.5347, 0.5831], ["O", 0.4389, 0.9588, 0.7452], ["O", 0.1211, 0.6376, 0.4874], ["N", 0.845, 0.8061, 0.7036], ["Zr", 0.2416, 0.8031, 0.8095], ["Zr", 0.3566, 0.6265, 0.617], ["O", 0.6007, 0.5489, 0.8911], ["O", 0.9797, 0.716, 0.5812], ["Zr", 0.604, 0.4735, 0.7413], ["Zr", 0.3707, 0.3695, 0.5577], ["Zr", 0.6142, 0.1135, 0.5599], ["O", 0.4279, 0.7437, 0.9499], ["O", 0.9506, 0.1972, 0.5641], ["Zr", 0.6592, 0.1435, 0.9043], ["O", 0.8256, 0.736, 0.8093], ["Zr", 0.7437, 0.7193, 0.7494], ["Zr", 0.3796, 0.8866, 0.5627], ["O", 0.2789, 0.0078, 0.6749], ["O", 0.7268, 0.207, 0.6025], ["Zr", 0.1726, 0.6402, 0.7094], ["N", 0.7285, 0.1337, 0.7398], ["O", 0.0065, 0.0148, 0.684], ["N", 0.9746, 0.4749, 0.5156], ["O", 0.3115, 0.3198, 0.6258], ["Zr", 0.9179, 0.1182, 0.6258], ["O", 0.2512, 0.5281, 0.5698], ["O", 0.6904, 0.3506, 0.7904], ["O", 0.4868, 0.9774, 0.5198], ["O", 0.2298, 0.5175, 0.6574], ["Zr", 0.8682, 0.3729, 0.5566], ["Zr", 0.4398, 0.776, 0.7294], ["Zr", 0.5128, 0.6846, 0.8504], ["O", 0.8742, 0.9072, 0.9796], ["Zr", 0.3507, 0.4014, 0.7019], ["Zr", 0.3339, 0.0261, 0.8964], ["O", 0.5007, 0.0032, 0.6045], ["Zr", 0.1094, 0.4025, 0.7719], ["O", 0.0832, 0.0655, 0.9861], ["O", 0.5646, 0.282, 0.944], ["O", 0.0682, 0.5158, 0.8237], ["Zr", 0.1068, 0.1078, 0.5505], ["Zr", 0.8074, 0.2161, 0.7957], ["O", 0.8581, 0.5136, 0.8653], ["O", 0.437, 0.4114, 0.4991], ["Zr", 0.9709, 0.9501, 0.918], ["O", 0.0349, 0.2483, 0.8527], ["O", 0.4999, 0.4623, 0.6844], ["O", 0.3018, 0.8037, 0.5113], ["O", 0.3737, 0.5885, 0.883], ["O", 0.1752, 0.2049, 0.7719], ["Zr", 0.2592, 0.7502, 0.9295], ["O", 0.228, 0.5844, 0.9588], ["Zr", 0.768, 0.8984, 0.8409]]}, "definitions": "The barrier for holes is the channel's valence edge less the insulator's, and that for electrons is the insulator's conduction edge less the channel's. By our own rule, the glass's valence edge passes over one filled level for every 20 anions, which in oxides usually puts it 0.2 to 0.7 eV under the highest, and with nitrogen can put it further. Its conduction edge passes over up to as many empty levels that are spread over fewer than ten atoms.", "run_times": ["r²SCAN and HSE06 on the channel's crystal in our DFT code (8 atoms): 227 s on 16 vCPUs (AMD EPYC).", "melt, quench and vibrations of the glass with PET-MAD, 6 runs (99 atoms): 1,173 to 2,043 s each on 4 vCPUs (AMD EPYC, Intel Xeon).", "r²SCAN relaxation of the glass in our DFT code, 6 runs (99 atoms): 108 to 392 s each on 16 vCPUs (AMD EPYC).", "levels of the glass in our DFT code, once with HSE06 and twice with dielectric-dependent PBE0, 6 runs (99 atoms): 217 to 528 s each on 16 vCPUs (AMD EPYC, Intel Xeon).", "melt and quench of the insulator on the channel with PET-MAD, 10 runs (225 atoms): 585 to 3,110 s each on 16 vCPUs (AMD EPYC, Intel Xeon).", "r²SCAN relaxation of the stack in our DFT code, 10 runs (225 atoms): 145 to 624 s each on 16 vCPUs (AMD EPYC, Intel Xeon)."]}